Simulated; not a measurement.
{"film": "amorphous In–Ga–Zn oxide (In:Ga:Zn = 1:4:1)", "defect": "one H in an oxygen vacancy", "series": "Single H atoms in oxygen vacancies in amorphous In–Ga–Zn oxide (In:Ga:Zn = 1:4:1), from site to site", "method": "Plane-wave PAW DFT in our DFT code, at the one k-point (¼, ¼, ¼) and at the film's own fixed lattice. r²SCAN found the structures, with the middle of a smooth cutoff at 330 eV in the searches and then at 540 eV. HSE06, DD-PBE0 and HISS are single points at those structures, at 510 eV. DD-PBE0 has 1/ε∞ = 0.294 of exact exchange, by the film's calculated ε∞, and HISS is a double range-separated hybrid. An even number of electrons was relaxed without spin, and then tested for a lower magnetic state in r²SCAN, but in the hybrids only at saddles with a narrow gap. \"HSE06, relaxed\" is no single point, but has each structure converged again in HSE06. At each charge DFT relaxed starting structures about the site, and for a full shell that stayed there a learned potential proposed more. The lowest form at the site was taken, which needn't be the lowest in the cell. Where hops were searched, it then settled, step by step, into any lower minimum that it reaches with its electrons kept, either over less than 0.2 eV or, if that minimum is no hop away, by a way no higher than its lowest hop. Values are for the settled form unless they say otherwise. Only forms with the H on metal were searched, and a hydroxyl beside trapped electrons may lie lower. Further electrons count as the defect's if a metal within 4.2 Å of the H has a good share of them, so their trap may be a new bond beside it. Some starts at −1 moved metals or an O by 1 to 3 Å to make room for one, and how fast such a form arises is unknown. The learned potential followed up only the first round of those starts, and only where that gave a new or lower form. A formation energy has the Fermi level at the conduction edge, counts O from ½O₂ and H from ½H₂ at rest, and has Kumagai and Oba's correction for a charge's images. A level (q/q′) is the Fermi level at which those charges tie. Levels are counted from the same method's conduction edge in the perfect cell, with its atoms at rest, so a negative one is in the gap and a positive one in the band. That edge is at Γ, from a 2×2×2 mesh. Electrons that spread over more than a quarter of the atoms are the band's, and give no value. Atoms' shares and charges, lengths and harmonic wavenumbers are r²SCAN's. A free energy adds the ideal gas and three modes for each atom that comes or goes, and no other change in the film's vibrations or edges. To see whether the glass itself had relaxed, each full shell's form was undone, with any missing O put back in the best of up to 25 holes. A form one hop away wasn't, and may include such a gain. It's the end of one of the lowest few hops, and others may end lower. In, Ga and Zn count as bonded to O within 2.65, 2.35 and 2.5 Å, and to H within 2.45, 2.2 and 2.25. A bond to O is broken or made if it passes that by 0.15 Å on both sides. Coordinates are in Å from the O, the vacant site, the H or the middle of two H.", "film's_making": "The film is modelled by 8 cubic, periodic and stoichiometric cells of 174 atoms, with no surface and no hydrogen of their own. A learned potential cooled each from a melt, at 10 K/ps from 1,900 to 700 K, at no pressure. r²SCAN relaxed the cells to zero pressure, though a cube keeps a shear stress of about 1 GPa, and aged them: it put a vacancy (neutral, and +2) or a proton at each O, or a hydride beside each metal atom, relaxed, undid that and relaxed again, and kept any form that was over 0.04 eV lower with no O–O or metal–metal bond. A wider search can still find lower ones. A sputtered or ALD film isn't made so, and its structure may differ.", "known_errors": "At 34 sites r²SCAN's search was repeated with twice the effort and another seed. Of their 60 forms, 49 kept their energy within 0.05 eV. Seven came out lower, by up to 0.4 eV (about 30% of r²SCAN's gap), and four higher, by up to 0.75. Forms in five compositions were relaxed again in cells eight times as large, in r²SCAN at the lower cutoff and with no new search. Some bare vacancies then gave their electrons to the band, and fell by 0.4 to 1.5 eV (30% of r²SCAN's gap or more), so the small cell can hold forms that a film wouldn't. They were all three neutral ones whose filled level lay within 0.3 eV of the conduction edge, three of 13 from there to 0.7, and seven of nine at +1 within 0.6, but none of 13 deeper forms. With electrons kept at the defect, 39 levels moved by 0.05 eV (root mean square; 4% of that gap), and 81 formation energies by 0.06, but 20 others, in which more than five atoms move over 0.5 Å, by 0.18 (15%). At the same structures, 16 r²SCAN levels differed in VASP by 0.04 eV, and 40 formation energies by 0.07 (root mean squares; 3 and 5% of the gap). From each method's conduction edge, 29 levels lay on average 0.57 eV higher in r²SCAN than in the RPA with G₀W₀'s edge, and 0.40 higher in HSE06 (19 and 14% of G₀W₀'s gap). DD-PBE0's and HISS's differed from the RPA's by 2 and 5% of it (root mean squares), though their gaps are 17% wider. Those tests were made before starts that rearrange the film were added at −1. With about twice the starts, that form's energy then stayed within 0.05 eV at 11 of 16 sites, fell at two, by up to 0.7 eV (about half of r²SCAN's gap), and rose at three, by up to 0.5. In cells eight times as large, 20 forms with two electrons trapped beside one H were relaxed again too. Five of the nine whose filled level lay over r²SCAN's conduction edge or within 0.3 eV of it gave them to the band, but none of 11 deeper ones. With their electrons kept, their levels moved by 0.05 eV (root mean square; 3% of r²SCAN's gap). ", "lab_check": "We found no measured thermodynamic level or formation energy of this defect in an amorphous film, so those and their trends with composition are unchecked. In crystalline ZnO, r²SCAN makes H on an O site a shallow donor, as is observed. Five of hydrogen's harmonic wavenumbers in crystalline ZnO and In₂O₃ were 5.3% from measured ones in r²SCAN (root mean square, with the stretches' anharmonicity taken out), which just misses our bar of 5%. This defect's two were 8% low and 5% high. HSE06's gap of amorphous InGaZnO₄ is 21% under measured ones, and DD-PBE0's and HISS's are 8 to 9% over.", "cell": {"atoms": "In12 Ga48 Zn12 O102", "side_Å": 13.08, "film's_density_g/cm³": 5.53}, "site": "cell 6, site 145 (Ga3), an O that was chosen at random, apart from its cell's others", "that_O_in_the_perfect_film": {"its_metals_(and_how_many_O_each_has)": "Ga at 1.80 Å (4 O), Ga at 1.81 Å (4 O), Ga at 2.03 Å (6 O)", "Bader_charge_e": -1.3, "electron's_potential_energy_over_the_mean_at_O_eV": 0.23, "atoms_within_3.5_Å_xyz": "O 0.00 0.00 0.00; Ga 1.25 0.78 -1.04; Ga -0.31 -1.79 -0.08; Ga -1.97 0.48 0.09; O -2.06 -1.33 -0.59; O -1.46 2.02 1.10; O -1.98 -0.35 2.06; O 1.71 2.45 -0.40; O 1.83 -0.34 -2.43; O 1.14 -2.79 -0.64; O 0.35 1.84 -2.44; O -2.50 1.37 -1.54; O 3.22 0.34 0.28; O -0.76 -2.97 1.30"}, "cell's_gap_eV": {"r²SCAN": 1.68, "HSE06": 2.82, "DD-PBE0": 3.96, "HISS": 3.75, "HSE06, relaxed": 2.9}, "calculated_static_permittivity_in_the_correction": 11.9, "charges": [{"charge": "+1", "starting_structures": "25, of which 1 went to another place or bonding", "hydrogen_is": "H on metal", "hydrogen": [{"nearest_O_Å": 2.593, "its_metals": "Ga at 1.67 Å (3 O), Ga at 1.71 Å (4 O)", "Bader_charge_e": -0.44}], "from_the_chosen_site_Å": 0.6, "film's_change": {"furthest_move": "O by 0.47 Å"}, "atoms_within_3.5_Å_xyz": "H 0.00 0.00 0.00; Ga -0.70 -1.52 -0.16; Ga 0.88 0.91 -1.16; O -2.26 -0.89 -0.92; O 2.68 0.56 0.03; O 0.63 -2.61 -0.80; O 1.08 2.60 -0.45; O 1.28 -0.23 -2.57; O -1.87 2.07 0.84; Ga -2.83 0.72 -0.07; O -2.55 -0.18 1.81; O -0.16 1.93 -2.51; O -1.33 -2.73 1.10; Ga 2.50 2.32 0.65; O 1.25 -2.17 2.42", "H's_wavenumbers_cm⁻¹": [1667, 1017, 697], "formation_energy_eV": {"r²SCAN": 3.34, "HSE06": 3.46, "DD-PBE0": 3.99, "HISS": 4.08, "HSE06, relaxed": 3.49}, "of_which_the_images'_correction_in_r²SCAN_eV": 0.14, "a_lower_form_one_hop_away": {"hop": "from H on metal to a hydroxyl", "barrier_in_r²SCAN_eV": 1.45, "formation_energy_eV": {"r²SCAN": 2.97, "HSE06": 2.94, "DD-PBE0": 3.45, "HISS": 3.49, "HSE06, relaxed": 2.96}}, "to_add_for_a_free_energy_eV": {"for its O, against 0.2 bar of O₂": {"100 °C": -0.41}, "for its H, against 0.05 bar of H₂": {"100 °C": 0.33, "250 °C": 0.45}, "note": "Those two gases can't be in equilibrium together. In H₂, water sets a far lower potential for O, which wasn't calculated."}}, {"charge": "0", "starting_structures": "11, of which 10 gave electrons to the conduction band", "hydrogen_is": "H on metal", "hydrogen": [{"nearest_O_Å": 2.351, "its_metals": "Ga at 1.67 Å (3 O), Ga at 2.16 Å (3 O)", "Bader_charge_e": -0.28}], "trapped_electrons": {"of_the_highest_filled_level": "Ga with 3 O has 24% (and gains 0.54 e), Ga with 3 O has 17% (and gains 0.44 e)", "closest_of_those_metals": "Ga–Ga at 2.64 Å, against 3.15 in the perfect film"}, "from_the_chosen_site_Å": 2.17, "film's_change": {"furthest_move": "Ga by 0.40 Å"}, "trapped_electrons'_Kohn–Sham_level_eV": {"r²SCAN": -0.56, "HSE06": -1.21, "DD-PBE0": -2.25, "HISS": -1.86, "HSE06, relaxed": -1.1}, "formation_energy_eV": {"r²SCAN": 5.55, "HSE06": 5.54, "DD-PBE0": 5.63, "HISS": 5.96, "HSE06, relaxed": 5.52}}, {"charge": "−1", "starting_structures": "62, of which 31 gave electrons to the conduction band, 5 went to another place or bonding and 2 trapped their charge elsewhere in the film", "hydrogen_is": "H on metal", "hydrogen": [{"nearest_O_Å": 2.719, "its_metals": "Ga at 1.53 Å (3 O)", "Bader_charge_e": -0.33}], "trapped_electrons": {"of_the_highest_filled_level": "Ga with 3 O has 22% (and gains 0.74 e), Ga with 3 O has 17% (and gains 0.55 e)", "closest_of_those_metals": "Ga–Ga at 2.37 Å, against 3.42 in the perfect film"}, "from_the_chosen_site_Å": 1.43, "film's_change": {"furthest_move": "Ga by 0.85 Å", "move_over_0.5_Å": "2 Ga", "bonds_broken": "2 Ga–O"}, "atoms_within_3.5_Å_xyz": "H 0.00 0.00 0.00; Ga -0.81 -1.10 -0.68; O 1.10 -1.90 1.61; Ga 0.14 1.40 -2.34; O 0.39 -2.27 -1.62; O 2.67 0.86 -0.50; O 0.33 0.43 2.86; O -2.67 0.07 1.19; O -2.36 -0.61 -1.66; Ga -2.11 1.28 -1.62; O -1.52 -2.52 0.33; O -2.09 2.46 -0.10; In 0.76 -3.35 0.21", "H's_wavenumbers_cm⁻¹": [2041, 673, 568], "trapped_electrons'_Kohn–Sham_level_eV": {"r²SCAN": -0.57, "HSE06": -1.28, "DD-PBE0": -2.3, "HISS": -1.89, "HSE06, relaxed": -1.27}, "formation_energy_eV": {"r²SCAN": 5.04, "HSE06": 4.7, "DD-PBE0": 4.29, "HISS": 4.61, "HSE06, relaxed": 4.66}, "of_which_the_images'_correction_in_r²SCAN_eV": 0.12, "to_add_for_a_free_energy_eV": {"for its O, against 0.2 bar of O₂": {"100 °C": -0.41}, "for its H, against 0.05 bar of H₂": {"100 °C": 0.32}, "note": "Those two gases can't be in equilibrium together. In H₂, water sets a far lower potential for O, which wasn't calculated."}}], "level_(+1/−1)_from_the_conduction_edge_eV": {"r²SCAN": 0.85, "HSE06": 0.62, "DD-PBE0": 0.15, "HISS": 0.27, "HSE06, relaxed": 0.59}, "that_level_with_the_lower_forms_one_hop_away_eV": {"r²SCAN": 1.03, "HSE06": 0.88, "DD-PBE0": 0.42, "HISS": 0.56, "HSE06, relaxed": 0.85}, "stable_charge_at_the_conduction_edge,_before_any_hop": {"r²SCAN": "+1", "HSE06": "+1", "DD-PBE0": "+1", "HISS": "+1", "HSE06, relaxed": "+1"}, "those_methods_agree_on_it": true, "formation_energy_of_this_site's_vacancy_with_no_H,_before_any_settling_elsewhere,_by_charge_eV": {"+2": {"r²SCAN": 4.82, "HSE06": 5.37, "DD-PBE0": 6.49, "HISS": 6.74, "HSE06, relaxed": 5.44}, "0": {"r²SCAN": 3.31, "HSE06": 3.11, "DD-PBE0": 3.19, "HISS": 3.43, "HSE06, relaxed": 3.08}}, "energy_of_filling_it_from_H₂,_for_each_H,_with_electrons_at_the_conduction_edge_eV": {"from charge 0 to +1": {"r²SCAN": 0.03, "HSE06": 0.36, "DD-PBE0": 0.8, "HISS": 0.66, "HSE06, relaxed": 0.41}, "from charge +2 to +1": {"r²SCAN": -1.49, "HSE06": -1.91, "DD-PBE0": -2.51, "HISS": -2.66, "HSE06, relaxed": -1.94}}, "notes": ["At charge 0, in r²SCAN, the highest filled level lies over the conduction edge or within 0.6 eV of it, so in a larger cell the band may take its electrons.", "At charge −1, a start in which the vacancy or its H went to another place or bonding lay 0.5 eV lower in the search."], "note_on_the_runs": "A run of rough relaxations has up to four, with the time of all and the steps of the longest.", "run_times": ["rough r²SCAN relaxations of a search, in our DFT code, 45 runs (174 atoms): 77 to 2,138 s each on 4 vCPUs (AMD EPYC, Intel Xeon).", "relaxations with a learned potential, and not DFT, 2 runs (174 atoms): 6 to 8 s each on one shared H100.", "r²SCAN relaxation and single point, in our DFT code, 4 runs (174 atoms): 167 to 720 s each on 8 vCPUs (AMD EPYC, Intel Xeon).", "single points in HSE06, DD-PBE0, HISS, with the search for lower states, in our DFT code, 3 runs (174 atoms): 45 to 177 s each on one H100.", "HSE06 relaxation and single point, in our DFT code, 3 runs (174 atoms): 23 to 64 s each on one H100.", "r²SCAN force constants by finite differences, in our DFT code, 3 runs (174 atoms): 174 to 609 s each on 8 vCPUs (AMD EPYC, Intel Xeon).", "the molecule O₂ in each method, in our DFT code (2 atoms): 68 s on one H200.", "the molecule H₂ in each method, in our DFT code (2 atoms): 68 s on one H200.", "single points in HSE06, DD-PBE0, HISS, with the search for lower states, in our DFT code (174 atoms): 970 s on 16 vCPUs (AMD EPYC).", "HSE06 relaxation and single point, in our DFT code (174 atoms): 1,206 s on 16 vCPUs (Intel Xeon).", "single points in r²SCAN, HSE06, DD-PBE0, HISS, with the search for lower states, in our DFT code (174 atoms): 3,591 s on 32 vCPUs (AMD EPYC).", "single points in HSE06, with the search for lower states, in our DFT code (174 atoms): 40 s on one H100."]}